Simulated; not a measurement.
{"fragment": "CH4", "formula": "CH4", "covered_by": "O*, 18 in the cell, or 14.5 a nm²", "face": "tetragonal MoSi₂(112)", "about": "Part of a network of reactions for the thermal atomic layer deposition of MoSi2 on itself. The slab was cut from the crystal at rev-vdW-DF2's lattice (a = 3.215, c = 7.867 Å), and is 8.3 Å thick, with its lowest 57% of atoms held and Si outermost. In rev-vdW-DF2 it had the lowest surface energy of 19 endings of 9 low-index faces that aren't polar, each in its smallest cell, at chemical potentials midway between those of the film's equilibria with its two neighbouring solids. In rev-vdW-DF2's tests of this slab with Cl, CO and an adatom, a finer k-mesh than the energies' moved an energy of adsorption by up to 0.02 eV (1.8%), a wider cell (where the site was the same) by 0.03 eV (2.3%), and more held layers by 0.09 eV (7.4%), where the percentages are of those energies' mean size. Its outer atoms shift off their symmetric places, in patterns that lie within 0.02 eV a cell of one another. The film is taken to be this form of the crystal, though it may grow in another, or be amorphous.", "method": "Plane-wave PAW DFT in our DFT code. rev-vdW-DF2 made the structures and vibrations, from starts that learned potentials proposed, and r²SCAN+rVV10, optB88-vdW and RPBE are single points on those structures. optB88-vdW is close kin to rev-vdW-DF2, so their agreement shows little. RPBE has no dispersion, so it binds large fragments too weakly, to the slab and to each other. A star marks what is adsorbed. Energies are electronic, with no zero-point energy unless they say so. PET-MAD ran with D3 dispersion. The slab is Mo24Si60, with its lowest 48 atoms held, in a cell of 1.24 nm² by 25 Å, with a dipole correction. Its k-mesh is 2×2 shifted for structures and 3×3 for energies, which are extrapolated from a Gaussian smearing of 0.2 eV. Each energy had a search for lower electronic states. rev-vdW-DF2's also tested for a magnet, and the other methods have spin only where it found one. In a bond or a structure the slab's atoms are marked (s) and the layer's (l), and z is from the slab's highest atom under the layer alone. Atoms count as bonded within 1.22 times the sum of their covalent radii plus 0.1 Å, and hollows of different stacking aren't told apart. Wavenumbers are with the slab held still, so by the reduced mass the stretch of a bond to one of its atoms is too low, by up to about half where that atom is much the lighter. The layer is held still too, so the stretch of a heavy atom's bond to one of its light atoms can be several times too low. The layer's copies are spectators, and whatever the equation names is added to them. Every structure has that same count, which stay whole on the slab but are arranged anew, and its energy is taken against the layer alone, as its own search arranged it, which needn't be the lowest way. What is added can squeeze the spectators into the rest of a small cell, which can cost more than on a wide face at this coverage. Only a metal atom that is added, bare or in a complex, may bond to spectators, and not if one of its ligands is their like. Any other bond to one counts as another species, and so as another step. Whether such a layer would form, or last at a process's temperature, isn't tested here.", "the_layer_alone_in_rev-vdW-DF2": {"copies_by_their_bonds": {"O to 2 Si": 11, "O to 1 Mo and 2 Si": 6, "O to 1 Mo and 1 Si": 1}, "it_rebuilds_the_face": "It moves atoms of the slab by up to about 1.6 Å."}, "known_errors": ["Against 9 binding energies of H, O and small molecules on Ru, Rh and Ir, derived from measurements, the mean absolute error was 0.33 eV (29% of the mean size) in rev-vdW-DF2, 0.49 (43%) in r²SCAN+rVV10, 0.33 (29%) in optB88-vdW and 0.29 (25%) in RPBE. In rev-vdW-DF2, all of them were too strong. RPBE's error is mostly that of NH₃ and two alkanes, which it binds too weakly or not at all. In rev-vdW-DF2, 7 differences between them of over 0.2 eV (0.61 on average) were 25% off, and 100% had the right sign. So rev-vdW-DF2 missed our pass mark (0.2 eV and 25%, with differences under 50% off and 85% right in sign). Trends between faces are barely tested. No measured case had a halogen, a precursor or a large ligand, or was on Mo or a compound.", "That check is of clean faces. Among spectators only two values were checked, water's binding among O on Ru and CO's barrier to burning among O on Rh (with 0.44 of a layer, against the measured 0.5), and the mean absolute error was 0.18 eV (20% of the mean size) in rev-vdW-DF2, 0.33 (37%) in r²SCAN+rVV10, 0.18 (21%) in optB88-vdW and 0.27 (30%) in RPBE. These are too few for a pass.", "A lower arrangement may exist. A fragment that is no step's reactant has seldom had such a start.", "Of 161 random states and tops on covered faces, a search twice as long from another seed found one lower by over 0.1 eV for 29 (18%), by 1.12 eV at most, and only a higher one for 25. It found one for 1 of the 2 that had none.", "In 14 random cases with no spin in the narrower cells, VASP's r²SCAN+rVV10 gave the saddles' heights over their two ends within 0.008 eV of this program's on average (1.0% of their mean size), and 0.04 eV at worst."], "search": "The learned potential PET-MAD relaxed 68 starts, and then 32 changes to the lowest. Some were set aside, as one of the slab's atoms left its site (4 starts). Another learned potential relaxed the lowest again. DFT relaxed 6 of the proposed structures.", "reaction": "CH4(g) → CH4*", "its_energy_eV": {"covered": {"rev-vdW-DF2": -0.19, "r²SCAN+rVV10": -0.22, "optB88-vdW": -0.25, "RPBE": 0.1, "range": "0.35 eV, 184% of their mean size (0.06 eV without RPBE)", "signs": "differ, but only by RPBE's"}, "clean": {"rev-vdW-DF2": -0.14, "r²SCAN+rVV10": -0.14, "optB88-vdW": -0.18, "RPBE": 0.07}}, "rise_from_the_clean_face_eV": {"rev-vdW-DF2": -0.05, "r²SCAN+rVV10": -0.08, "optB88-vdW": -0.07, "RPBE": 0.04, "range": "0.12 eV, of values near zero (0.03 eV without RPBE)", "signs": "differ, but only by RPBE's"}, "in_rev-vdW-DF2": {"bonded": "it lies clear of the slab", "bonded_on_the_clean_face": "no bond to the slab", "bonds_to_the_slab_Å": "none, and the nearest contact is 3.04 Å", "own_bonds_Å": {"C1–H2": 1.1, "C1–H3": 1.1, "C1–H4": 1.1, "C1–H5": 1.1}, "bader_charge_e": 0.01, "bader_charges_e": {"C1": -0.02, "H2": 0.0, "H3": 0.01, "H4": 0.01, "H5": 0.0}, "work_function_eV": {"the_layer_alone": 6.2, "with_it": 6.11}, "wavenumbers_cm-1": "49 67 75 107 123 146 1282 1292 1301 1508 1513 2938 3039 3047 3059", "to_the_nearest_spectators_Å": ["H5–O(l) 2.72", "H5–O(l) 2.89", "H5–O(l) 2.89"], "structure_Å": "C1 0.00 0.00 2.43; H2 0.77 -0.78 2.31; H3 0.48 0.98 2.55; H4 -0.60 -0.23 3.32; H5 -0.67 0.02 1.56; O(l) -2.46 0.68 -0.38; O(l) 0.12 1.50 -0.80; O(l) -1.28 -2.54 0.36"}, "notes_on_the_results": {"doubts": ["CH4*, with the layer, moves an atom of the slab by about 1.64 Å, so it doesn't simply lie on the face as that was cut."]}, "run_times": ["a search for a fragment's layers with the learned potential PET-MAD (105 atoms): 2,355 s on 16 vCPUs (AMD EPYC).", "anneals by molecular dynamics, and relaxations with a learned potential, and not DFT (102 atoms): 101 s on one shared H100.", "relaxations with a learned potential, and not DFT, 2 runs (102 to 107 atoms): 1 to 2 s each on one shared H100.", "rev-vdW-DF2 relaxation of a slab in our DFT code, 9 runs (102 to 107 atoms): 59 to 600 s each on 16 vCPUs (AMD EPYC, Intel Xeon).", "rev-vdW-DF2 single point on a slab in our DFT code, with a search for lower electronic states, 3 runs (102 to 107 atoms): 22 to 659 s each on 16 vCPUs (AMD EPYC, Intel Xeon).", "a search for a fragment's poses with the learned potential PET-MAD (89 atoms): 218 s on 16 vCPUs (AMD EPYC).", "a search for a fragment's poses among spectators with the learned potential PET-MAD (107 atoms): 633 s on 16 vCPUs (AMD EPYC).", "r²SCAN+rVV10 single point on a slab in our DFT code, with a search for lower electronic states, 2 runs (102 to 107 atoms): 142 to 211 s each on 16 vCPUs (AMD EPYC, Intel Xeon).", "optB88-vdW single point on a slab in our DFT code, with a search for lower electronic states, 2 runs (102 to 107 atoms): 37 to 90 s each on 16 vCPUs (AMD EPYC, Intel Xeon).", "RPBE single point on a slab in our DFT code, with a search for lower electronic states, 2 runs (102 to 107 atoms): 32 to 37 s each on 16 vCPUs (AMD EPYC).", "rev-vdW-DF2 force constants of an adsorbate by finite differences in our DFT code (107 atoms): 656 s on 16 vCPUs (Intel Xeon)."]}